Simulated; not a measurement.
{"formula": "La2NiGa3", "space_group": "Cm", "property": "relaxed structure and formation energy", "method": {"name": "r²SCAN", "program": "dft", "known_error": "On alloys and other crystals with few anions or none in our tests, it missed measured formation enthalpies by 0.05 eV per atom and volumes by 1.5% on average. Its competing phases and elements may have used any of our builds. Put on one zero, their energies agreed within 0.13 meV per atom in nine of ten, but about one magnetic run in fifty ended in another state."}, "notes": ["A learned potential took the relaxation's first steps, and DFT finished it. No distortion of lower symmetry was looked for, except any that an order of spins or orbitals brings, so the crystal may be unstable against one.", "The hull is built from a list of measured and predicted phases of these elements, in the same method. Most of those were relaxed by a learned potential and then loosely by DFT, which in a few left the potential's cell as it was.", "In our tests the cohesive energies of 22 transition metals missed by 0.4 eV per atom on average, and a compound carries its elements' errors in proportion.", "The states at the Fermi level are averaged over about 0.1 eV.", "A label such as La1 counts that element's sites, in the structure's order.", "The formation energy is relative to double hcp La, ferromagnetic fcc Ni and α-Ga.", "Our list of phases has no other structure of this formula, so none was compared."], "structure": {"cell": {"a": 10.493, "b": 4.558, "c": 7.404, "beta": 133.39}, "sites": [["La", "2a", 0, 0, 0], ["La", "2a", 0.4973, 0, 0.5937], ["Ni", "2a", 0.1746, 0, 0.553], ["Ga", "2a", 0.2963, 0, 0.9832], ["Ga", "2a", 0.6818, 0, 0.4027], ["Ga", "2a", 0.8194, 0, 0.2023]], "relaxed_in": "r²SCAN", "before_relaxation": {"source": "a calculated one from the Alexandria database", "space_group": "Cm", "cell": {"a": 10.533, "b": 4.581, "c": 7.483, "beta": 133.72}, "sites": [["La", "2a", 0, 0, 0], ["La", "2a", 0.4972, 0, 0.5941], ["Ni", "2a", 0.177, 0, 0.5542], ["Ga", "2a", 0.2954, 0, 0.9827], ["Ga", "2a", 0.6817, 0, 0.4032], ["Ga", "2a", 0.82, 0, 0.2019]]}}, "values": {"formation_energy_eV_per_atom": -0.631, "energy_above_hull_meV_per_atom": 86, "cohesive_energy_eV_per_atom": 4.14, "band_gap_eV": 0.0, "states_at_fermi_level_per_eV_per_atom": 0.67, "unenhanced_sommerfeld_coefficient_mJ_per_K2_per_mol_of_atoms": 1.58, "density_g_per_cm3": 7.04, "volume_Å3_per_atom": 21.44, "magnetic_order": "none", "dimensions_of_bonding": 3, "is_polar": true, "nearest_neighbours_Å": {"Ni–Ga": 2.49, "Ga–Ga": 2.69, "La–Ga": 3.07}, "neighbours": {"La1": "9 Ga at 3.07 to 3.43 Å, 3 Ni (1 at 3.13 and 2 at 3.50 Å) and 4 La (2 at 3.76 and 2 at 3.88 Å)", "La2": "9 Ga at 3.08 to 3.43 Å, 3 Ni (2 at 3.08 and 1 at 3.19 Å) and 4 La (2 at 3.76 and 2 at 3.88 Å)", "Ni": "4 Ga (1 at 2.49, 2 at 2.56 and 1 at 2.71 Å) and 6 La at 3.08 to 3.50 Å", "Ga1": "1 Ni at 2.49 Å, 3 Ga (2 at 2.71 and 1 at 2.96 Å) and 6 La at 3.07 to 3.43 Å", "Ga2": "2 Ni at 2.56 Å, 2 Ga at 2.69 and 2.96 Å and 6 La at 3.08 to 3.42 Å", "Ga3": "3 Ga (1 at 2.69 and 2 at 2.71 Å), 1 Ni at 2.71 Å and 6 La at 3.11 to 3.43 Å"}, "lowest_mixture_of_other_formulas": [{"formula": "LaGa2", "space_group": "P6/mmm", "share_of_atoms": 0.5, "formation_energy_eV_per_atom": -0.819, "structure_is_from": "the Materials Project"}, {"formula": "LaNiGa", "space_group": "P2_1/c", "share_of_atoms": 0.5, "formation_energy_eV_per_atom": -0.615, "structure_is_from": "the Materials Project"}], "energy_above_that_mixture_meV_per_atom": 86}, "notes_on_the_results": {"notes": ["No lower state came from starting with parallel or opposed spins."]}, "run_times": {"relaxation_and_ground_state": ["The learned potential PET-OMat, first guess at the structure, which DFT may not use (6 atoms): 8 s on 4 vCPUs (AMD EPYC).", "r²SCAN single point, 6 runs (6 atoms): from 12 s (256 k-points, light settings) to 35 s (768 k-points) on 4 vCPUs (AMD EPYC), summing to 2.2 min.", "r²SCAN single point, 5 runs (12 atoms, 128 k-points, spin-polarised, light settings): 10 to 19 s each on 16 vCPUs (AMD EPYC), summing to 78 s.", "r²SCAN relaxation (6 atoms, 320 k-points, 6 steps): 15 s on 16 vCPUs (AMD EPYC).", "r²SCAN single point with band energies (6 atoms, 360 k-points, bands at 468 k-points): 17 s on 16 vCPUs (AMD EPYC).", "Together these used 39 vCPU-minutes."]}}